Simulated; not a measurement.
{"formula": "Ba4PbTeBr2", "space_group": "P2/m", "property": "Bader charges", "method": {"name": "r²SCAN+rVV10, with Bader's analysis of the density", "program": "our DFT code", "known_error": "In our tests on over 100 crystals, our DFT code's and VASP's mean charges of an element differed by 0.01 e in the median, and by about 0.3 e at most, in perchlorates, where our DFT code's match a calculation with all the electrons."}, "notes": ["A Bader charge is not an oxidation state: in a salt it's usually smaller, and in an alloy it also counts how the atoms share the space.", "Our own script averages the atoms' charges, and gives any maximum of the density on a bond between two like atoms of a non-metal or metalloid to those atoms.", "Electrons between the atoms, as in an electride, count as an atom's unless the density has a maximum there.", "The values leave out spin–orbit coupling."], "structure": {"cell": {"a": 8.172, "b": 4.995, "c": 8.688, "beta": 110.67}, "sites": [["Ba", "2m", 0.2423, 0, 0.7566], ["Ba", "2n", 0.243, 0.5, 0.2417], ["Pb", "1a", 0, 0, 0], ["Te", "1f", 0, 0.5, 0.5], ["Br", "1e", 0.5, 0.5, 0], ["Br", "1g", 0.5, 0, 0.5]], "relaxed_in": "r²SCAN+rVV10", "starting_structure": "a calculated one from the Alexandria database"}, "values": {"mean_charges_e": {"Ba": 1.31, "Pb": -2.02, "Te": -1.44, "Br": -0.9}, "mean_basin_volumes_Å3": {"Ba": 31.7, "Pb": 61.2, "Te": 56.0, "Br": 43.9}}, "ground_state": {"method": "r²SCAN+rVV10", "program": "our DFT code", "energy_above_hull_meV_per_atom": 53, "magnetic_order": "none"}, "notes_on_the_results": {"notes": ["The remaining notes are on the crystal's structure and ground state.", "Spin–orbit coupling takes the ground state's density of states at the Fermi level from 0.22 to 0.28 per eV per atom."]}, "run_times": {"this_property": ["Our DFT code, r²SCAN+rVV10 single point with Bader charges (8 atoms, 270 k-points): 23 s on 16 vCPUs (Intel Xeon)."]}}